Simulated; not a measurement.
{"molecule": "Mn(MeCp)(CO)3", "what": "How tricarbonyl(methylcyclopentadienyl)manganese ionises, takes up an electron and breaks into ions, in the gas", "formula": "C9H7MnO3", "ligands": {"MeCp": "methylcyclopentadienyl", "CO": "carbonyl"}, "about": "Each species is calculated as one molecule in vacuum, in its lowest form found. Molecules are chosen to fill series, and some have never been made.", "series": ["The ions of Mn(CO)3X, in the gas", "The ions of Mn(MeCp)(CO)ₙ, in the gas", "Ions by the loss of X from Mn(CO)3X, in the gas", "Ions by the loss of MeCp from Mn(MeCp)(CO)ₙ, in the gas", "Ions by the loss of CO from Mn(CO)3X, in the gas", "Ions by the loss of CO from Mn(MeCp)(CO)ₙ, in the gas"], "method": {"program": "PySCF 2.15.1, with density fitting. Our own code converges most of its orbitals, by direct minimisation, moves the atoms, and does some of its sums in a faster order.", "structures": "Relaxed in ωB97X-D3(BJ) and def2-TZVP (def2-SVP on C and H past 12 atoms), with core potentials beyond Kr, and with diffuse s and p functions for an anion. Differences of its forces gave the harmonic vibrations. Hirshfeld's charges and spins rest on spherical, spin-restricted Hartree–Fock atoms in their ground configurations, with fractional fillings.", "search": "A neutral's shapes, conformers and spins were searched with the learned potential OrbMol-v2, and then with DFT. Each ion was relaxed in its likely spins, first in def2-SVP, from the neutral's structure, from forms that the potential proposed and, with up to 8 atoms, from stretched and bent ones. It's the lowest form that any start reached, even if its bonds changed. Other isomers weren't searched for, and may lie lower.", "energies": "Differences of single points on those structures, with all electrons and scalar relativity (X2C), in x2c-TZVPPall with diffuse s, p and d functions (on H, x2c-TZVPall with a diffuse s). Each electronic state is the lowest found in ωB97X-D3(BJ), and the other methods start from it. Open shells are unrestricted, and so is a singlet where that was found to lower it. The main method is ωB97M-V, whose VV10 term is added after convergence, and B2GP-PLYP is a double hybrid. Each species has the spin that is lowest in ωB97M-V, unless all three other functionals put another lower. PBE0, and r²SCAN more so, tend to spread a hole or an extra electron too widely, which makes such ions too stable. An anion counts only if it holds its electron, in ωB97M-V and at its own structure, since the energy of one that doesn't depends on the basis.", "shared_terms": "Every method's value includes the same spin–orbit shift, from two-component X2C with Boettger's screening, in a split-valence basis, with 30% exact and 70% non-collinear Slater exchange, whose spin part is scaled where a transition metal's spin would otherwise change. In tests that scaling itself lowered a state by up to 0.14 eV (2% of an ionisation energy), and which states had it isn't recorded. The shift can also miss much of a degenerate level's lowering, which matters most in small radicals of heavy metals. Adiabatic values and thresholds are for 0 K, with the same unscaled zero-point energies. Vertical ones have none. An affinity is positive where the anion lies below the neutral.", "neutrals_whose_search_was_refined_in_PBE0-D3(BJ)_in_dft": ["Mn(MeCp)(CO)3", "Mn(CO)3", "MeCp", "Mn(MeCp)(CO)2", "CO"]}, "checks_against_measurements": ["On 24 measured vertical ionisation energies of transition metals' compounds (d⁰ and d¹⁰ halides and oxides, metallocenes and two carbonyls), ωB97M-V is off by a mean of 0.22 eV (2.3%), which passes the limit of 5% that was set beforehand, as do its trends. It had no case like this one, so this counts as unchecked.", "On 23 measured adiabatic ionisation energies of transition metals' compounds (small oxides, carbonyls, Cp compounds and three monofluorides), ωB97M-V is off by a mean of 0.22 eV (2.9%), which passes the limit of 5% that was set beforehand, as do its trends. Its mean signed error is -1.8%, and its largest is 0.68 eV. Its differences between related molecules are 16% off, and 37 of the 38 that are clearly not zero have the right sign. The other methods' mean errors are PBE0-D3(BJ) 2.4% on 23, r²SCAN-D4 2.7% on 23, B2GP-PLYP-D3(BJ) 7.1% on 23, CCSD(T) 1.7% on 14.", "On 36 measured adiabatic electron affinities of transition metals' compounds (mostly oxides and carbonyls, with only two halides), ωB97M-V is off by a mean of 0.20 eV (9.8%), which passes the limit of 12% that was set beforehand, as do its trends. It had no case like this one, so this counts as unchecked.", "On 14 measured vertical detachment energies (two thirds of them of metal halides' closed-shell anions), ωB97M-V is off by a mean of 0.13 eV (2.7%), but that is too few to judge. It gave no value for 1 more. Its mean signed error is -2.0%, and its largest is 0.22 eV. Its differences between related molecules are 17% off, and 5 of the 5 that are clearly not zero have the right sign. The other methods' mean errors are PBE0-D3(BJ) 11.1% on 14, r²SCAN-D4 15.0% on 14, B2GP-PLYP-D3(BJ) 5.4% on 14, CCSD(T) 1.2% on 14.", "On 16 measured thresholds of dissociative ionisation (of halomethanes, three hydrides and three carbonyls), ωB97M-V is off by a mean of 0.25 eV (2.1%), which passes the limit of 3% that was set beforehand, as do its trends. Its mean signed error is -2.1%, and its largest is 0.86 eV. Its differences between related molecules are 8% off, and 20 of the 21 that are clearly not zero have the right sign. The other methods' mean errors are PBE0-D3(BJ) 0.8% on 16, r²SCAN-D4 2.1% on 16, B2GP-PLYP-D3(BJ) 4.0% on 16, CCSD(T) 1.0% on 14.", "Vertical affinities and the other thresholds have no check of their own."], "check_of_the_search": "120 of these molecules, of up to 25 atoms, were drawn at random and calculated again from other starts, with twice the search. Of 63 main-group ones, 59 kept their ionisation energies and adiabatic affinity within 0.05 eV (about 0.5% of an ionisation energy), and in 1 a value changed by over 0.2 eV or only one search found the ion. Of 57 with a transition metal, 54 kept their ionisation energies and adiabatic affinity within 0.05 eV (about 0.5% of an ionisation energy), and in none a value changed by over 0.2 eV or only one search found the ion.", "check_in_a_second_code": "Psi4 1.11 repeated ωB97M-V's single points for 56 small molecules drawn at random, from its own first guess and with no search for the electronic state. Of 99 adiabatic ionisation energies and affinities, 88 agree within 0.02 eV (about 0.2% of an ionisation energy, or 1% of an affinity), and 9 differ by over 0.1 eV. In 8 of those Psi4's total energies are the higher, as they would be if it stopped in a higher state. The median difference is 0.3 meV. ", "doubts": ["Some of these results are doubtful; see the notes after them."], "ionisation": {"vertical_ionisation_energy": {"eV": {"ωB97M-V": 7.72, "PBE0-D3(BJ)": 7.81, "r²SCAN-D4": 7.97, "B2GP-PLYP-D3(BJ)": 8.64}, "agreement": "They agree on its sign, and span 0.92 eV (12% of ωB97M-V's).", "of_which_eV": {"spin–orbit": 0.0}}, "adiabatic_ionisation_energy": {"eV": {"ωB97M-V": 7.25, "PBE0-D3(BJ)": 7.49, "r²SCAN-D4": 7.77, "B2GP-PLYP-D3(BJ)": 8.63}, "agreement": "They agree on its sign, and span 1.38 eV (19% of ωB97M-V's).", "of_which_eV": {"zero-point": -0.03, "spin–orbit": 0.0}}, "the_ion's_relaxation_from_the_neutral's_structure_in_ωB97M-V_eV": -0.44, "the_orbital_that_is_emptied_in_ωB97M-V": {"percent_on": {"Mn 3d": 70, "C 2p": 16, "O 2p": 12}, "rms_radius_Å": 1.5, "without_that_electron_it_is_a": "doublet"}}, "attachment": {"adiabatic_electron_affinity": {"eV": {"B2GP-PLYP-D3(BJ)": -1.41}, "of_which_eV": {"zero-point": 0.08, "spin–orbit": 0.0}}, "anion's_vertical_detachment_energy": {"eV": {"ωB97M-V": 0.97, "PBE0-D3(BJ)": 1.15, "r²SCAN-D4": 1.18, "B2GP-PLYP-D3(BJ)": -0.11}, "agreement": "They disagree on its sign, and span 1.29 eV (133% of ωB97M-V's).", "of_which_eV": {"spin–orbit": 0.0}}, "the_extra_electron's_orbital_in_the_relaxed_anion_in_ωB97M-V": {"percent_on": {"Mn 3d": 55, "C 2p": 27, "C 2s": 9, "O 2p": 5, "beyond the free atoms' filled and partly filled shells": 5}, "rms_radius_Å": 1.8, "without_that_electron_it_is_a": "singlet"}, "notes": ["At the neutral's structure, Mn(MeCp)(CO)3⁻ isn't bound in these calculations, so no vertical affinity is given.", "In ωB97M-V the anion lies above the neutral and a free electron, so it's at best metastable.", "With its dipole of 3.1 D in ωB97M-V, the neutral may hold an electron very weakly at its own structure, farther out than these bases reach."]}, "breaking": {"a_threshold_is": "The least energy that an electron has to bring, for two parts at rest in their lowest forms. An ion can appear later than that, since no barrier or rate of breaking is calculated, and attachment happens only at the molecule's resonances, which aren't calculated either. A negative threshold means that the step gives out energy. To break a bond into neutrals or an ion pair, an electron usually has to excite the molecule first, which can take several eV more than the energy given. Only the breaks that are listed were calculated, and another, such as one within a ligand or the loss of H2 or HX, may need less.", "breaks": [{"parts": [{"species": "Mn(CO)3", "name": "tricarbonylmanganese", "spins": {"Mn(CO)3": "quartet", "Mn(CO)3⁺": "quintet", "Mn(CO)3⁻": "triplet"}, "in_ωB97M-V_eV": {"adiabatic ionisation energy": 6.24, "adiabatic electron affinity": 1.1}}, {"species": "MeCp", "name": "methylcyclopentadienyl radical", "spins": {"MeCp": "doublet", "MeCp⁺": "triplet", "MeCp⁻": "singlet"}, "in_ωB97M-V_eV": {"adiabatic ionisation energy": 8.0, "adiabatic electron affinity": 1.6}}], "thresholds": [{"bond dissociation energy at 0 K": "Mn(MeCp)(CO)3 → Mn(CO)3 + MeCp", "eV": {"ωB97M-V": 4.64, "PBE0-D3(BJ)": 4.4, "r²SCAN-D4": 4.81, "B2GP-PLYP-D3(BJ)": 6.44}, "agreement": "They agree on its sign, and span 2.04 eV (44% of ωB97M-V's).", "of_which_eV": {"zero-point": -0.27, "spin–orbit": 0.0}}, {"dissociative ionisation": "e⁻ + Mn(MeCp)(CO)3 → Mn(CO)3⁺ + MeCp + 2 e⁻", "eV": {"ωB97M-V": 10.88, "PBE0-D3(BJ)": 11.08, "r²SCAN-D4": 12.1, "B2GP-PLYP-D3(BJ)": 12.9}, "agreement": "They agree on its sign, and span 2.02 eV (19% of ωB97M-V's).", "of_which_eV": {"zero-point": -0.3, "spin–orbit": 0.0}, "dissociation_energy_of_Mn(MeCp)(CO)3⁺_into_these_in_ωB97M-V_eV": 3.63}, {"dissociative ionisation": "e⁻ + Mn(MeCp)(CO)3 → Mn(CO)3 + MeCp⁺ + 2 e⁻", "eV": {"ωB97M-V": 12.64, "PBE0-D3(BJ)": 12.31, "r²SCAN-D4": 12.65, "B2GP-PLYP-D3(BJ)": 14.32}, "agreement": "They agree on its sign, and span 2.01 eV (16% of ωB97M-V's).", "of_which_eV": {"zero-point": -0.24, "spin–orbit": 0.0}, "dissociation_energy_of_Mn(MeCp)(CO)3⁺_into_these_in_ωB97M-V_eV": 5.4}, {"dissociative attachment": "e⁻ + Mn(MeCp)(CO)3 → Mn(CO)3⁻ + MeCp", "eV": {"ωB97M-V": 3.54, "PBE0-D3(BJ)": 3.05, "r²SCAN-D4": 3.14, "B2GP-PLYP-D3(BJ)": 5.8}, "agreement": "They agree on its sign, and span 2.75 eV (78% of ωB97M-V's).", "of_which_eV": {"zero-point": -0.27, "spin–orbit": 0.0}, "dissociation_energy_of_Mn(MeCp)(CO)3⁻_into_these_in_ωB97M-V_eV": 3.38}, {"dissociative attachment": "e⁻ + Mn(MeCp)(CO)3 → Mn(CO)3 + MeCp⁻", "eV": {"ωB97M-V": 3.04, "PBE0-D3(BJ)": 2.86, "r²SCAN-D4": 3.3, "B2GP-PLYP-D3(BJ)": 4.78}, "agreement": "They agree on its sign, and span 1.92 eV (63% of ωB97M-V's).", "of_which_eV": {"zero-point": -0.29, "spin–orbit": 0.0}, "dissociation_energy_of_Mn(MeCp)(CO)3⁻_into_these_in_ωB97M-V_eV": 2.88}, {"ion pair": "e⁻ + Mn(MeCp)(CO)3 → Mn(CO)3⁺ + MeCp⁻ + e⁻", "eV": {"ωB97M-V": 9.28, "PBE0-D3(BJ)": 9.54, "r²SCAN-D4": 10.6, "B2GP-PLYP-D3(BJ)": 11.25}, "agreement": "They agree on its sign, and span 1.97 eV (21% of ωB97M-V's).", "of_which_eV": {"zero-point": -0.32, "spin–orbit": 0.0}}]}, {"parts": [{"species": "Mn(MeCp)(CO)2", "name": "dicarbonyl(methylcyclopentadienyl)manganese", "spins": {"Mn(MeCp)(CO)2": "triplet", "Mn(MeCp)(CO)2⁺": "quartet", "Mn(MeCp)(CO)2⁻": "doublet"}, "in_ωB97M-V_eV": {"adiabatic ionisation energy": 6.45, "adiabatic electron affinity": 1.17}}, {"species": "CO", "name": "carbon monoxide", "spins": {"CO": "singlet", "CO⁺": "doublet"}, "in_ωB97M-V_eV": {"adiabatic ionisation energy": 14.21}, "notes": ["No form of CO⁻ was found that holds its electron and lies less than 1 eV above CO, in ωB97X-D3(BJ) and without zero-point energy."]}], "thresholds": [{"bond dissociation energy at 0 K": "Mn(MeCp)(CO)3 → Mn(MeCp)(CO)2 + CO", "eV": {"ωB97M-V": 1.83, "PBE0-D3(BJ)": 2.05, "r²SCAN-D4": 2.45, "B2GP-PLYP-D3(BJ)": 3.35}, "of_which_eV": {"spin–orbit": 0.0}}, {"dissociative ionisation": "e⁻ + Mn(MeCp)(CO)3 → Mn(MeCp)(CO)2⁺ + CO + 2 e⁻", "eV": {"ωB97M-V": 8.28, "PBE0-D3(BJ)": 8.66, "r²SCAN-D4": 9.46, "B2GP-PLYP-D3(BJ)": 10.2}, "agreement": "They agree on its sign, and span 1.92 eV (23% of ωB97M-V's).", "of_which_eV": {"zero-point": -0.17, "spin–orbit": 0.0}, "dissociation_energy_of_Mn(MeCp)(CO)3⁺_into_these_in_ωB97M-V_eV": 1.03}, {"dissociative ionisation": "e⁻ + Mn(MeCp)(CO)3 → Mn(MeCp)(CO)2 + CO⁺ + 2 e⁻", "eV": {"ωB97M-V": 16.04, "PBE0-D3(BJ)": 16.02, "r²SCAN-D4": 16.29, "B2GP-PLYP-D3(BJ)": 17.37}, "of_which_eV": {"spin–orbit": 0.0}, "dissociation_energy_of_Mn(MeCp)(CO)3⁺_into_these_in_ωB97M-V_eV": 8.8}, {"dissociative attachment": "e⁻ + Mn(MeCp)(CO)3 → Mn(MeCp)(CO)2⁻ + CO", "eV": {"ωB97M-V": 0.66, "PBE0-D3(BJ)": 0.76, "r²SCAN-D4": 0.88, "B2GP-PLYP-D3(BJ)": 2.42}, "agreement": "They agree on its sign, and span 1.76 eV (267% of ωB97M-V's).", "of_which_eV": {"zero-point": -0.21, "spin–orbit": 0.0}, "dissociation_energy_of_Mn(MeCp)(CO)3⁻_into_these_in_ωB97M-V_eV": 0.5}, {"ion pair": "e⁻ + Mn(MeCp)(CO)3 → Mn(MeCp)(CO)2⁻ + CO⁺ + e⁻", "eV": {"ωB97M-V": 14.87, "PBE0-D3(BJ)": 14.74, "r²SCAN-D4": 14.72, "B2GP-PLYP-D3(BJ)": 16.45}, "agreement": "They agree on its sign, and span 1.73 eV (12% of ωB97M-V's).", "of_which_eV": {"zero-point": -0.2, "spin–orbit": 0.0}}]}], "notes": ["In ωB97M-V the lowest dissociative ionisation here is e⁻ + Mn(MeCp)(CO)3 → Mn(MeCp)(CO)2⁺ + CO + 2 e⁻, at 8.28 eV. It's the lowest in the other methods too.", "In ωB97M-V the lowest dissociative attachment here is e⁻ + Mn(MeCp)(CO)3 → Mn(MeCp)(CO)2⁻ + CO, at 0.66 eV. It's the lowest in the other methods too."]}, "structures": [{"species": "Mn(MeCp)(CO)3", "spin": "singlet", "in_ωB97X-D3(BJ)": {"parts": [{"part": "Mn", "count": 1, "Hirshfeld_charge_e": 0.01}, {"part": "MeCp", "count": 1, "distances_Å": {"Mn–C": [2.131, 2.132, 2.133, 2.133, 2.151]}, "Hirshfeld_charge_e": 0.11}, {"part": "CO", "count": 3, "distances_Å": {"Mn–C": 1.798}, "Hirshfeld_charge_e": -0.04}], "angles_degrees": {"C–Mn–C": [93], "C–Mn–MeCp": [123]}, "zero_point_energy_eV": 3.83, "atoms_Å": "Mn 0.000 0.000 0.000; C 2.008 -0.715 -0.082; C 1.409 -0.888 -1.361; C 1.273 -2.185 -2.107; C 1.014 0.400 -1.833; C 1.396 1.367 -0.851; C 2.005 0.684 0.229; H 2.416 -1.512 0.540; H 2.170 -2.359 -2.724; H 0.400 -2.173 -2.775; H 1.166 -3.033 -1.416; H 0.533 0.606 -2.788; H 1.233 2.443 -0.916; H 2.398 1.141 1.137; C -1.150 -1.327 -0.386; O -1.850 -2.192 -0.667; C -1.286 1.257 -0.089; O -2.077 2.082 -0.174; C -0.188 -0.224 1.776; O -0.257 -0.370 2.912"}}, {"species": "Mn(MeCp)(CO)3⁺", "spin": "doublet", "⟨S²⟩_in_ωB97M-V": 0.77, "spins_relaxed": ["doublet", "quartet", "sextet"], "starts_relaxed": {"by the learned potential": 72, "by DFT": 6}, "in_ωB97X-D3(BJ)": {"parts": [{"part": "Mn", "count": 1, "Hirshfeld_charge_e": 0.12, "Hirshfeld_spin": 0.93}, {"part": "MeCp", "count": 1, "distances_Å": {"Mn–C": [2.104, 2.105, 2.138, 2.138, 2.202]}, "Hirshfeld_charge_e": 0.42, "Hirshfeld_spin": -0.01}, {"part": "CO", "count": 2, "distances_Å": {"Mn–C": 1.917}, "Hirshfeld_charge_e": 0.17, "Hirshfeld_spin": 0.04}, {"part": "CO", "count": 1, "distances_Å": {"Mn–C": 1.889}, "Hirshfeld_charge_e": 0.13, "Hirshfeld_spin": -0.01}], "angles_degrees": {"C–Mn–C": [89, 102], "C–Mn–MeCp": [120, 124]}, "zero_point_energy_eV": 3.797, "atoms_Å": "Mn 0.000 0.000 0.000; C 1.947 0.856 -0.218; C 2.135 -0.468 0.274; C 2.872 -0.856 1.520; C 1.518 -1.355 -0.654; C 1.009 -0.587 -1.751; C 1.275 0.781 -1.481; H 2.298 1.765 0.271; H 3.932 -1.011 1.267; H 2.490 -1.796 1.944; H 2.824 -0.069 2.285; H 1.481 -2.441 -0.558; H 0.515 -0.986 -2.637; H 1.023 1.627 -2.123; C -1.462 -1.201 -0.309; O -2.295 -1.933 -0.513; C -0.904 1.671 0.257; O -1.399 2.675 0.392; C -0.176 -0.330 1.851; O -0.259 -0.532 2.960"}}, {"species": "Mn(MeCp)(CO)3⁻", "spin": "doublet", "⟨S²⟩_in_ωB97M-V": 0.78, "spins_relaxed": ["doublet", "quartet"], "starts_relaxed": {"by the learned potential": 48, "by DFT": 6}, "in_ωB97X-D3(BJ)": {"parts": [{"part": "Mn", "count": 1, "Hirshfeld_charge_e": -0.01, "Hirshfeld_spin": 0.83}, {"part": "MeCp", "count": 1, "distances_Å": {"Mn–C": [2.245, 2.294, 2.377, 2.558, 2.644]}, "Hirshfeld_charge_e": -0.36, "Hirshfeld_spin": 0.14}, {"part": "CO", "count": 2, "distances_Å": {"Mn–C": 1.776}, "Hirshfeld_charge_e": -0.21, "Hirshfeld_spin": -0.03}, {"part": "CO", "count": 1, "distances_Å": {"Mn–C": 1.828}, "Hirshfeld_charge_e": -0.21, "Hirshfeld_spin": 0.09}], "angles_degrees": {"C–Mn–C": [90, 95, 98], "C–Mn–MeCp": [115, 125, 127]}, "zero_point_energy_eV": 3.746, "atoms_Å": "Mn 0.000 0.000 0.000; C 1.856 -0.804 -1.249; C 0.649 -0.753 -2.013; C -0.092 -1.925 -2.595; C 0.329 0.623 -2.183; C 1.394 1.409 -1.618; C 2.351 0.531 -1.087; H 2.370 -1.720 -0.952; H 0.293 -2.189 -3.598; H -1.166 -1.703 -2.689; H 0.006 -2.814 -1.952; H -0.530 1.009 -2.735; H 1.421 2.499 -1.573; H 3.223 0.816 -0.496; C -0.630 -1.542 0.614; O -0.996 -2.576 1.017; C -1.603 0.732 0.169; O -2.648 1.246 0.251; C 0.636 0.653 1.584; O 0.876 0.971 2.679"}}], "notes_on_the_results": {"doubts": ["ωB97M-V lies 0.39 eV outside the other functionals' range for e⁻ + Mn(MeCp)(CO)3 → Mn(MeCp)(CO)2⁺ + CO + 2 e⁻, so the main value is unsure. In smaller compounds of transition metals where it did so, CCSD(T) usually lay towards the others.", "The double hybrid lies 2.26 eV outside the other functionals' range for e⁻ + Mn(MeCp)(CO)3 → Mn(CO)3⁻ + MeCp (and over 0.6 eV for the vertical ionisation energy, the adiabatic ionisation energy, the anion's vertical detachment energy, the adiabatic electron affinity and 10 more thresholds). Either side may be wrong, as where one determinant describes a species badly.", "In the reference determinant of B2GP-PLYP-D3(BJ), Mn(MeCp)(CO)3⁻ is a mixture of spins (⟨S²⟩ is 1.67, against 0.75 for a pure doublet), which makes B2GP-PLYP-D3(BJ) less sure.", "Mn(MeCp)(CO)3⁻ keeps 1 imaginary mode, of up to 320i cm⁻¹, which pushing the atoms that way didn't remove.", "In the reference determinant of B2GP-PLYP-D3(BJ), Mn(CO)3 is a mixture of spins (⟨S²⟩ is 4.45, against 3.75 for a pure quartet), which makes B2GP-PLYP-D3(BJ) less sure.", "The quintet of Mn(CO)3⁻ lies too close to its triplet to be sure of its spin.", "The methods disagree on the spin of Mn(CO)3⁻: the singlet is lower in B2GP-PLYP-D3(BJ), by up to 0.24 eV. The relaxed Mn(CO)3⁻ is taken as the triplet in every method.", "In ωB97M-V, Mn(CO)3⁻ is a mixture of spins (⟨S²⟩ is 2.85, against 2.00 for a pure triplet), and no energy is corrected for that.", "The methods disagree on the spin of MeCp⁺: the singlet is lower in ωB97M-V, by up to 0.04 eV. The relaxed MeCp⁺ is taken as the triplet in every method.", "The methods disagree on the spin of Mn(MeCp)(CO)2: the singlet is lower in B2GP-PLYP-D3(BJ), by up to 0.26 eV. The relaxed Mn(MeCp)(CO)2 is taken as the triplet in every method.", "In the reference determinant of B2GP-PLYP-D3(BJ), Mn(MeCp)(CO)2 is a mixture of spins (⟨S²⟩ is 2.27, against 2.00 for a pure triplet), which makes B2GP-PLYP-D3(BJ) less sure.", "In the reference determinant of B2GP-PLYP-D3(BJ), Mn(MeCp)(CO)2⁻ is a mixture of spins (⟨S²⟩ is 1.91, against 0.75 for a pure doublet), which makes B2GP-PLYP-D3(BJ) less sure."]}, "run_times": ["ωB97X-D3(BJ) relaxations of a neutral species, with its vibrations, and its single points in four functionals and with spin–orbit coupling, and its ions at that structure, its Hartree–Fock orbitals and its dipole in small fields, in PySCF (20 atoms): 1,436 s on 16 vCPUs (AMD EPYC).", "search over the ions' shapes, conformers and spins, with the learned potential OrbMol-v2, 4 runs (7 to 20 atoms): 45 to 339 s each on 4 vCPUs (AMD EPYC).", "ωB97X-D3(BJ) relaxations of a cation, with its vibrations, and its single points in four functionals and with spin–orbit coupling, in PySCF (20 atoms): 3,390 s on 16 vCPUs (AMD EPYC).", "ωB97X-D3(BJ) relaxations of an anion, with its vibrations, and its single points in four functionals and with spin–orbit coupling, in PySCF (20 atoms): 6,396 s on 16 vCPUs (AMD EPYC).", "ωB97X-D3(BJ) relaxations of a neutral species, with its vibrations, and its single points in four functionals and with spin–orbit coupling, and its ions at that structure, its Hartree–Fock orbitals and its dipole in small fields, in PySCF, 2 runs (7 to 18 atoms): 1,065 to 3,682 s each on 8 vCPUs (AMD EPYC).", "ωB97X-D3(BJ) relaxations of a cation, with its vibrations, and its single points in four functionals and with spin–orbit coupling, in PySCF, 2 runs (7 to 18 atoms): 1,126 to 3,529 s each on 8 vCPUs (AMD EPYC).", "ωB97X-D3(BJ) relaxations of an anion, with its vibrations, and its single points in four functionals and with spin–orbit coupling, in PySCF, 2 runs (7 to 18 atoms): 2,349 to 6,856 s each on 8 vCPUs (AMD EPYC).", "ωB97X-D3(BJ) relaxations of a neutral species, with its vibrations, and its single points in four functionals and with spin–orbit coupling, and its ions at that structure, its Hartree–Fock orbitals and its dipole in small fields, in PySCF, 2 runs (2 to 13 atoms): 21 to 669 s each on 4 vCPUs (AMD EPYC).", "ωB97X-D3(BJ) relaxations of a cation, with its vibrations, and its single points in four functionals and with spin–orbit coupling, in PySCF, 2 runs (2 to 13 atoms): 26 to 481 s each on 4 vCPUs (AMD EPYC).", "ωB97X-D3(BJ) relaxations of an anion, with its vibrations, and its single points in four functionals and with spin–orbit coupling, in PySCF (13 atoms): 534 s on 4 vCPUs (AMD EPYC).", "ωB97X-D3(BJ) relaxations of an anion, in PySCF (2 atoms): 14 s on 4 vCPUs (AMD EPYC)."]}